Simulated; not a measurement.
{"formula": "ZrPt5Zn4", "space_group": "P4/mmm", "property": "magnetic ground state among collinear orders", "method": {"name": "r²SCAN", "program": "dft", "known_error": "On metals with no moment on V to Ni or in an f shell in our tests, it told rightly whether a magnet has a net moment or is an antiferromagnet in 4 of 7, gave moments to 7 of 18 that have no magnetic order, and made weak magnets' moments several times too large. Its competing phases and elements may have used any of our builds. Put on one zero, their energies agreed within 0.13 meV per atom in nine of ten, but about one magnetic run in fifty ended in another state."}, "notes": ["The moments are spins alone, and a site's is that within a sphere whose radius is about 0.4 of its atom's shortest bond.", "The values with spin–orbit coupling rest on a further run, with no atom moved and the spins started along c. All the others leave it out.", "The polarisation is averaged over about 0.1 eV."], "caution": "Some of these results are doubtful; see the notes after them.", "values": {"magnetic_order": "ferromagnetic", "kind_of_order_is_decided_in_this_method": false, "net_moment_μB_per_formula_unit": 0.44, "magnetisation_T": 0.034, "site_moments_μB": {"Zr": 0.29}, "spin_polarisation_at_fermi_level_percent": 5, "with_spin_orbit": {"sizes_of_spin_moments_μB": {"Zr": 0.3}, "net_spin_moment_μB_per_formula_unit": 0.45}, "without_it_on_the_same_k_points": {"sizes_of_spin_moments_μB": {"Zr": 0.31}, "net_spin_moment_μB_per_formula_unit": 0.46}, "list_of_orders": [{"order": "spins opposed in all of the Zr–Zr pairs at 15.99 Å", "energy_meV_per_magnetic_atom": -0.2}, {"order": "parallel spins", "energy_meV_per_magnetic_atom": 0}, {"order": "no moments", "energy_meV_per_magnetic_atom": 16.2}]}, "structure": {"cell": {"a": 3.045, "c": 16.1}, "sites": [["Zr", "1a", 0, 0, 0], ["Pt", "1d", 0.5, 0.5, 0.5], ["Pt", "2h", 0.5, 0.5, 0.1201], ["Pt", "2h", 0.5, 0.5, 0.3121], ["Zn", "2g", 0, 0, 0.2165], ["Zn", "2g", 0, 0, 0.4058]], "relaxed_in": "r²SCAN", "starting_structure": "a calculated one from the Alexandria database"}, "ground_state": {"method": "r²SCAN", "program": "dft", "energy_above_hull_meV_per_atom": 75}, "notes_on_the_results": {"notes": ["By their coarse meshes of k-points, the list's energies can be several meV off.", "In a separate calculation of its elastic constants at 0 K, a strain lowered the structure's energy, so it came out mechanically unstable. These values are for it undistorted.", "The magnetic order is undecided, since the lowest states are too close to rank with confidence. One of them has opposed spins and no net moment, and the values are for another. DFT often gives a metal weak moments that the real one lacks, so this one's may not be real.", "No state is clearly lower than this one, of those found from eight collinear starts. The list's distances and energies, per Zr, are from rougher runs with fewer k-points, on the structure relaxed from parallel spins. With the two compared states relaxed and with the full k-points, the best other state lies 0.1 meV per Zr lower. That is so slight that parallel spins are shown by convention."]}}